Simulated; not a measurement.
{"series": "Metals through monolayer h-BN with no defect", "what_changes": "the metal", "about": "These values are gathered from the members' own records, and the series may have further members that aren't given here. A pair of members is compared in the methods that have both. The methods disagree on it if two put it in opposite orders, each by more than any stated margin, and it's otherwise too close to tell if one is within that margin. Signs are counted likewise. A percentage is null where the mean size is within the margin. Agreement between methods doesn't show that they're right.", "quantities": [{"quantity": "the barrier for one neutral atom to pass through, from where it lands on the upper face (0 where it falls into the opening; a low one can hide a deep trap, as it leaves out the energy to get away), in eV", "methods_and_checks": ["Plane-wave PAW DFT in our DFT code, on a neutral, free-standing sheet. r²SCAN+rVV10 (in TaS₂ and NbS₂, rev-vdW-DF2) relaxed the minima and paths, which the learned potential PET-MAD-S 1.6 proposed, and the other functionals are single points at its structures. The barriers are unchecked, as we found no measured one for a metal's passage through a known opening. Against related measurements, mostly on supported sheets or bulk crystals, r²SCAN+rVV10 missed two of our marks. Taking a top under the free atom's energy plus 0.3 eV as passable, it gave 4 of 5 reported outcomes (3 of them inferred with DFT's help), but not the only one that was blocked, Au at bilayer silica. For K on graphene it gave a binding 46% (0.46 eV) stronger, and a height just over 7% lower, than those on graphite, against marks of 25% and 7%. It met our marks on 6 bond lengths in graphene's holes (1.2% off on average; 4 are EXAFS fits of N-doped carbon powders) and on adatoms' sites and magnetism (5 of 6 right, but not Co's site). The search can miss a lower path or minimum. A second one, with other random starts and twice the effort, moved 5 of 58 random cases' barriers by over 0.1 eV: one down by 0.4 eV (53%), and four up by 8 to 14%. Another learned potential led DFT to a barrier over 0.1 eV lower in 2 of 27 (by 4 to 5%), and to such a deeper minimum in 1 of 28 (by 7% of its binding). Cells about twice as large moved 10 barriers by 0.05 eV on average (1.5% of their mean, but 45% of the smallest), and their binding energies by up to 7%, though the cases that depend most on the k-mesh weren't among them. In 4 cases VASP, on the same structures, differed by up to 0.02 eV in the barrier (at most 8%) and up to 0.13 eV in the binding energy (29% of that one)."], "members": [{"member": "Li", "r²SCAN+rVV10": 6.7, "HSE06+rVV10": 6.85, "rev-vdW-DF2": 6.71, "RPBE": 6.64}, {"member": "Na", "r²SCAN+rVV10": 9.31, "HSE06+rVV10": 9.73, "rev-vdW-DF2": 9.27, "RPBE": 9.01}, {"member": "Mg", "r²SCAN+rVV10": 6.58, "HSE06+rVV10": 6.97, "rev-vdW-DF2": 6.8, "RPBE": 6.69}, {"member": "Al", "r²SCAN+rVV10": 5.69, "HSE06+rVV10": 6.11, "rev-vdW-DF2": 5.66, "RPBE": 5.28}, {"member": "K", "r²SCAN+rVV10": 11.08, "HSE06+rVV10": 11.56, "rev-vdW-DF2": 10.82, "RPBE": 10.42}, {"member": "Ca", "r²SCAN+rVV10": 7.73, "HSE06+rVV10": 8.33, "rev-vdW-DF2": 7.7, "RPBE": 7.58}, {"member": "Sc", "note": "In r²SCAN+rVV10 the cell's moment is 3 μB at the upper landing and 1 at the top, so the barrier assumes that the spin changes freely on the way.", "r²SCAN+rVV10": 5.22, "HSE06+rVV10": 5.43, "rev-vdW-DF2": 4.96, "RPBE": 4.57}, {"member": "Ti", "note": "In r²SCAN+rVV10 the cell's moment is 4 μB at the upper landing and 2 at the top, so the barrier assumes that the spin changes freely on the way.", "r²SCAN+rVV10": 4.65, "HSE06+rVV10": 5.1, "rev-vdW-DF2": 4.29, "RPBE": 4.2}, {"member": "V", "note": "In r²SCAN+rVV10 the cell's moment is 5 μB at the upper landing and 3 at the top, so the barrier assumes that the spin changes freely on the way.", "r²SCAN+rVV10": 5.03, "HSE06+rVV10": 5.5, "rev-vdW-DF2": 4.62, "RPBE": 4.61}, {"member": "Cr", "note": "In r²SCAN+rVV10 the cell's moment is 6 μB at the upper landing and 4 at the top, so the barrier assumes that the spin changes freely on the way.", "r²SCAN+rVV10": 6.04, "HSE06+rVV10": 6.55, "rev-vdW-DF2": 5.63, "RPBE": 5.64}, {"member": "Mn", "note": "In r²SCAN+rVV10 the cell's moment is 5 μB at the upper landing and 3 at the top, so the barrier assumes that the spin changes freely on the way.", "r²SCAN+rVV10": 6.21, "HSE06+rVV10": 7.31, "rev-vdW-DF2": 5.76, "RPBE": 5.92}, {"member": "Fe", "note": "In r²SCAN+rVV10 the cell's moment is 4 μB at the upper landing and 2 at the top, so the barrier assumes that the spin changes freely on the way.", "r²SCAN+rVV10": 5.28, "HSE06+rVV10": 6.05, "rev-vdW-DF2": 4.62, "RPBE": 4.6}, {"member": "Co", "note": "In r²SCAN+rVV10 the cell's moment is 3 μB at the upper landing and 1 at the top, so the barrier assumes that the spin changes freely on the way.", "r²SCAN+rVV10": 5.49, "HSE06+rVV10": 6.22, "rev-vdW-DF2": 4.63, "RPBE": 4.53}, {"member": "Ni", "r²SCAN+rVV10": 5.18, "HSE06+rVV10": 5.88, "rev-vdW-DF2": 5.16, "RPBE": 4.95}, {"member": "Cu", "r²SCAN+rVV10": 6.47, "HSE06+rVV10": 6.96, "rev-vdW-DF2": 6.51, "RPBE": 6.3}, {"member": "Zn", "r²SCAN+rVV10": 7.59, "HSE06+rVV10": 7.9, "rev-vdW-DF2": 7.97, "RPBE": 8.08}, {"member": "Ga", "r²SCAN+rVV10": 7.11, "HSE06+rVV10": 7.45, "rev-vdW-DF2": 7.13, "RPBE": 6.78}, {"member": "Sr", "r²SCAN+rVV10": 9.02, "HSE06+rVV10": 9.73, "rev-vdW-DF2": 9.15, "RPBE": 8.75}, {"member": "Y", "r²SCAN+rVV10": 6.1, "HSE06+rVV10": 6.37, "rev-vdW-DF2": 5.86, "RPBE": 5.42}, {"member": "Zr", "note": "In r²SCAN+rVV10 the cell's moment is 4 μB at the upper landing and 0 at the top, so the barrier assumes that the spin changes freely on the way.", "r²SCAN+rVV10": 5.42, "HSE06+rVV10": 5.6, "rev-vdW-DF2": 4.91, "RPBE": 4.7}, {"member": "Nb", "note": "In r²SCAN+rVV10 the cell's moment is 5 μB at the upper landing and 1 at the top, so the barrier assumes that the spin changes freely on the way.", "r²SCAN+rVV10": 4.97, "HSE06+rVV10": 5.2, "rev-vdW-DF2": 4.22, "RPBE": 4.28}, {"member": "Mo", "note": "In r²SCAN+rVV10 the cell's moment is 6 μB at the upper landing and 0 at the top, so the barrier assumes that the spin changes freely on the way.", "r²SCAN+rVV10": 5.81, "HSE06+rVV10": 6.11, "rev-vdW-DF2": 4.64, "RPBE": 4.94}, {"member": "Ru", "note": "The top is a crossing of two electronic states, and not a smooth saddle. Other functionals would put that crossing elsewhere, so their single points there are probably too low.", "r²SCAN+rVV10": 5.51, "HSE06+rVV10": 6.03, "rev-vdW-DF2": 4.95, "RPBE": 4.82}, {"member": "Rh", "r²SCAN+rVV10": 5.73, "HSE06+rVV10": 6.37, "rev-vdW-DF2": 5.38, "RPBE": 5.19}, {"member": "Pd", "r²SCAN+rVV10": 6.98, "HSE06+rVV10": 7.57, "rev-vdW-DF2": 6.71, "RPBE": 6.47}, {"member": "Ag", "r²SCAN+rVV10": 8.79, "HSE06+rVV10": 9.32, "rev-vdW-DF2": 8.56, "RPBE": 8.45}, {"member": "Cd", "r²SCAN+rVV10": 10.56, "HSE06+rVV10": 10.9, "rev-vdW-DF2": 10.48, "RPBE": 10.36}, {"member": "In", "r²SCAN+rVV10": 9.01, "HSE06+rVV10": 9.28, "rev-vdW-DF2": 8.98, "RPBE": 8.74}, {"member": "Sn", "note": "In r²SCAN+rVV10 the cell's moment is 2 μB at the upper landing and 0 at the top, so the barrier assumes that the spin changes freely on the way.", "r²SCAN+rVV10": 8.81, "HSE06+rVV10": 9.06, "rev-vdW-DF2": 8.4, "RPBE": 8.14}, {"member": "Sb", "note": "In r²SCAN+rVV10 the cell's moment is 3 μB at the upper landing and 1 at the top, so the barrier assumes that the spin changes freely on the way.", "r²SCAN+rVV10": 9.95, "HSE06+rVV10": 10.11, "rev-vdW-DF2": 9.3, "RPBE": 9.2}, {"member": "Cs", "r²SCAN+rVV10": 13.61, "HSE06+rVV10": 13.96, "rev-vdW-DF2": 13.16, "RPBE": 12.72}, {"member": "Hf", "r²SCAN+rVV10": 3.6, "HSE06+rVV10": 4.06, "rev-vdW-DF2": 3.59, "RPBE": 3.3}, {"member": "Ta", "note": "In r²SCAN+rVV10 the cell's moment is 5 μB at the upper landing and 1 at the top, so the barrier assumes that the spin changes freely on the way.", "r²SCAN+rVV10": 3.87, "HSE06+rVV10": 4.09, "rev-vdW-DF2": 3.43, "RPBE": 3.26}, {"member": "W", "note": "In r²SCAN+rVV10 the cell's moment is 6 μB at the upper landing and 0 at the top, so the barrier assumes that the spin changes freely on the way.", "r²SCAN+rVV10": 4.38, "HSE06+rVV10": 4.7, "rev-vdW-DF2": 3.53, "RPBE": 3.78}, {"member": "Re", "note": "In r²SCAN+rVV10 the cell's moment is 5 μB at the upper landing and 1 at the top, so the barrier assumes that the spin changes freely on the way.", "r²SCAN+rVV10": 4.76, "HSE06+rVV10": 5.34, "rev-vdW-DF2": 4.31, "RPBE": 4.58}, {"member": "Ir", "note": "In r²SCAN+rVV10 the cell's moment is 3 μB at the upper landing and 1 at the top, so the barrier assumes that the spin changes freely on the way.", "r²SCAN+rVV10": 5.9, "HSE06+rVV10": 6.25, "rev-vdW-DF2": 5.2, "RPBE": 5.0}, {"member": "Pt", "r²SCAN+rVV10": 5.78, "HSE06+rVV10": 6.11, "rev-vdW-DF2": 5.51, "RPBE": 5.25}, {"member": "Au", "r²SCAN+rVV10": 8.14, "HSE06+rVV10": 8.59, "rev-vdW-DF2": 7.88, "RPBE": 7.68}, {"member": "Pb", "note": "In r²SCAN+rVV10 the cell's moment is 2 μB at the upper landing and 0 at the top, so the barrier assumes that the spin changes freely on the way.", "r²SCAN+rVV10": 10.75, "HSE06+rVV10": 10.95, "rev-vdW-DF2": 10.08, "RPBE": 9.82}, {"member": "Bi", "note": "In r²SCAN+rVV10 the cell's moment is 3 μB at the upper landing and 1 at the top, so the barrier assumes that the spin changes freely on the way.", "r²SCAN+rVV10": 11.16, "HSE06+rVV10": 11.28, "rev-vdW-DF2": 10.33, "RPBE": 10.26}], "agreement": {"margin": 0.1, "all methods": {"on_each_member's_sign": {"agree": 40, "disagree": 0}, "on_each_pair's_order": {"agree": 697, "disagree": 37, "too_close_to_tell": 46}}, "HSE06+rVV10 against r²SCAN+rVV10": {"on_each_member's_sign": {"agree": 40, "disagree": 0}, "on_each_pair's_order": {"agree": 731, "disagree": 13, "too_close_to_tell": 36}, "mean_difference": 0.423, "mean_absolute_difference_as_percent_of_the_mean_size": 6.0, "mean_absolute_difference_in_changes_between_members_as_percent_of_their_mean_size": 8.8}, "rev-vdW-DF2 against r²SCAN+rVV10": {"on_each_member's_sign": {"agree": 40, "disagree": 0}, "on_each_pair's_order": {"agree": 725, "disagree": 16, "too_close_to_tell": 39}, "mean_difference": -0.329, "mean_absolute_difference_as_percent_of_the_mean_size": 5.3, "mean_absolute_difference_in_changes_between_members_as_percent_of_their_mean_size": 14.9}, "RPBE against r²SCAN+rVV10": {"on_each_member's_sign": {"agree": 40, "disagree": 0}, "on_each_pair's_order": {"agree": 729, "disagree": 13, "too_close_to_tell": 38}, "mean_difference": -0.477, "mean_absolute_difference_as_percent_of_the_mean_size": 7.2, "mean_absolute_difference_in_changes_between_members_as_percent_of_their_mean_size": 13.4}}}, {"quantity": "the atom's binding energy in the deepest minimum that was found at the opening with the sheet's atoms in their places, from the free atom (positive where it binds), in eV", "methods_and_checks": ["Plane-wave PAW DFT in our DFT code, on a neutral, free-standing sheet. r²SCAN+rVV10 (in TaS₂ and NbS₂, rev-vdW-DF2) relaxed the minima and paths, which the learned potential PET-MAD-S 1.6 proposed, and the other functionals are single points at its structures. The barriers are unchecked, as we found no measured one for a metal's passage through a known opening. Against related measurements, mostly on supported sheets or bulk crystals, r²SCAN+rVV10 missed two of our marks. Taking a top under the free atom's energy plus 0.3 eV as passable, it gave 4 of 5 reported outcomes (3 of them inferred with DFT's help), but not the only one that was blocked, Au at bilayer silica. For K on graphene it gave a binding 46% (0.46 eV) stronger, and a height just over 7% lower, than those on graphite, against marks of 25% and 7%. It met our marks on 6 bond lengths in graphene's holes (1.2% off on average; 4 are EXAFS fits of N-doped carbon powders) and on adatoms' sites and magnetism (5 of 6 right, but not Co's site). The search can miss a lower path or minimum. A second one, with other random starts and twice the effort, moved 5 of 58 random cases' barriers by over 0.1 eV: one down by 0.4 eV (53%), and four up by 8 to 14%. Another learned potential led DFT to a barrier over 0.1 eV lower in 2 of 27 (by 4 to 5%), and to such a deeper minimum in 1 of 28 (by 7% of its binding). Cells about twice as large moved 10 barriers by 0.05 eV on average (1.5% of their mean, but 45% of the smallest), and their binding energies by up to 7%, though the cases that depend most on the k-mesh weren't among them. In 4 cases VASP, on the same structures, differed by up to 0.02 eV in the barrier (at most 8%) and up to 0.13 eV in the binding energy (29% of that one)."], "members": [{"member": "Li", "r²SCAN+rVV10": 0.14, "HSE06+rVV10": 0.14, "rev-vdW-DF2": 0.18, "RPBE": -0.06}, {"member": "Na", "r²SCAN+rVV10": 0.14, "HSE06+rVV10": 0.14, "rev-vdW-DF2": 0.15, "RPBE": -0.02}, {"member": "Mg", "r²SCAN+rVV10": 0.14, "HSE06+rVV10": 0.16, "rev-vdW-DF2": 0.15, "RPBE": -0.05}, {"member": "Al", "r²SCAN+rVV10": 0.3, "HSE06+rVV10": 0.32, "rev-vdW-DF2": 0.32, "RPBE": -0.04}, {"member": "K", "r²SCAN+rVV10": 0.19, "HSE06+rVV10": 0.19, "rev-vdW-DF2": 0.22, "RPBE": -0.08}, {"member": "Ca", "r²SCAN+rVV10": 0.19, "HSE06+rVV10": 0.22, "rev-vdW-DF2": 0.21, "RPBE": -0.1}, {"member": "Sc", "r²SCAN+rVV10": 0.65, "HSE06+rVV10": 0.29, "rev-vdW-DF2": 0.53, "RPBE": -0.06}, {"member": "Ti", "r²SCAN+rVV10": 0.84, "HSE06+rVV10": 0.7, "rev-vdW-DF2": 0.91, "RPBE": 0.37}, {"member": "V", "r²SCAN+rVV10": 0.67, "HSE06+rVV10": 0.55, "rev-vdW-DF2": 0.77, "RPBE": 0.28}, {"member": "Cr", "r²SCAN+rVV10": 0.26, "HSE06+rVV10": 0.19, "rev-vdW-DF2": 0.24, "RPBE": -0.13}, {"member": "Mn", "r²SCAN+rVV10": 0.17, "HSE06+rVV10": 0.18, "rev-vdW-DF2": 0.16, "RPBE": -0.07}, {"member": "Fe", "r²SCAN+rVV10": 0.39, "HSE06+rVV10": -0.01, "rev-vdW-DF2": 0.29, "RPBE": -0.15}, {"member": "Co", "r²SCAN+rVV10": 0.76, "HSE06+rVV10": 0.26, "rev-vdW-DF2": 0.56, "RPBE": 0.0}, {"member": "Ni", "r²SCAN+rVV10": 0.66, "HSE06+rVV10": 0.23, "rev-vdW-DF2": 1.11, "RPBE": 0.43}, {"member": "Cu", "r²SCAN+rVV10": 0.58, "HSE06+rVV10": 0.26, "rev-vdW-DF2": 0.35, "RPBE": -0.12}, {"member": "Zn", "r²SCAN+rVV10": 0.14, "HSE06+rVV10": 0.14, "rev-vdW-DF2": 0.12, "RPBE": -0.1}, {"member": "Ga", "r²SCAN+rVV10": 0.32, "HSE06+rVV10": 0.31, "rev-vdW-DF2": 0.31, "RPBE": -0.07}, {"member": "Sr", "r²SCAN+rVV10": 0.22, "HSE06+rVV10": 0.24, "rev-vdW-DF2": 0.22, "RPBE": -0.13}, {"member": "Y", "r²SCAN+rVV10": 0.61, "HSE06+rVV10": 0.53, "rev-vdW-DF2": 0.57, "RPBE": -0.05}, {"member": "Zr", "r²SCAN+rVV10": 1.01, "HSE06+rVV10": 1.11, "rev-vdW-DF2": 1.09, "RPBE": 0.46}, {"member": "Nb", "r²SCAN+rVV10": 0.93, "HSE06+rVV10": 0.92, "rev-vdW-DF2": 1.03, "RPBE": 0.47}, {"member": "Mo", "r²SCAN+rVV10": 0.25, "HSE06+rVV10": 0.23, "rev-vdW-DF2": 0.26, "RPBE": -0.13}, {"member": "Ru", "note": "The top is a crossing of two electronic states, and not a smooth saddle. Other functionals would put that crossing elsewhere, so their single points there are probably too low.", "r²SCAN+rVV10": 0.89, "HSE06+rVV10": 0.8, "rev-vdW-DF2": 1.15, "RPBE": 0.34}, {"member": "Rh", "r²SCAN+rVV10": 1.0, "HSE06+rVV10": 0.95, "rev-vdW-DF2": 1.33, "RPBE": 0.59}, {"member": "Pd", "r²SCAN+rVV10": 1.29, "HSE06+rVV10": 0.99, "rev-vdW-DF2": 1.11, "RPBE": 0.48}, {"member": "Ag", "r²SCAN+rVV10": 0.29, "HSE06+rVV10": 0.18, "rev-vdW-DF2": 0.18, "RPBE": -0.22}, {"member": "Cd", "r²SCAN+rVV10": 0.17, "HSE06+rVV10": 0.16, "rev-vdW-DF2": 0.13, "RPBE": -0.12}, {"member": "In", "r²SCAN+rVV10": 0.32, "HSE06+rVV10": 0.3, "rev-vdW-DF2": 0.29, "RPBE": -0.1}, {"member": "Sn", "r²SCAN+rVV10": 0.56, "HSE06+rVV10": 0.53, "rev-vdW-DF2": 0.52, "RPBE": 0.04}, {"member": "Sb", "r²SCAN+rVV10": 0.16, "HSE06+rVV10": 0.17, "rev-vdW-DF2": 0.17, "RPBE": -0.11}, {"member": "Cs", "r²SCAN+rVV10": 0.28, "HSE06+rVV10": 0.28, "rev-vdW-DF2": 0.3, "RPBE": -0.1}, {"member": "Hf", "r²SCAN+rVV10": 0.86, "HSE06+rVV10": 0.78, "rev-vdW-DF2": 0.77, "RPBE": 0.12}, {"member": "Ta", "r²SCAN+rVV10": 0.8, "HSE06+rVV10": 0.68, "rev-vdW-DF2": 0.67, "RPBE": 0.1}, {"member": "W", "r²SCAN+rVV10": 0.34, "HSE06+rVV10": 0.32, "rev-vdW-DF2": 0.35, "RPBE": -0.12}, {"member": "Re", "r²SCAN+rVV10": 0.22, "HSE06+rVV10": 0.21, "rev-vdW-DF2": 0.19, "RPBE": -0.17}, {"member": "Ir", "r²SCAN+rVV10": 1.06, "HSE06+rVV10": 0.9, "rev-vdW-DF2": 0.99, "RPBE": 0.23}, {"member": "Pt", "r²SCAN+rVV10": 1.71, "HSE06+rVV10": 1.55, "rev-vdW-DF2": 1.78, "RPBE": 1.03}, {"member": "Au", "r²SCAN+rVV10": 0.54, "HSE06+rVV10": 0.32, "rev-vdW-DF2": 0.37, "RPBE": -0.19}, {"member": "Pb", "r²SCAN+rVV10": 0.53, "HSE06+rVV10": 0.51, "rev-vdW-DF2": 0.49, "RPBE": 0.02}, {"member": "Bi", "r²SCAN+rVV10": 0.18, "HSE06+rVV10": 0.19, "rev-vdW-DF2": 0.18, "RPBE": -0.12}], "agreement": {"margin": 0.1, "all methods": {"on_each_member's_sign": {"agree": 11, "disagree": 12, "too_close_to_tell": 17}, "on_each_pair's_order": {"agree": 358, "disagree": 52, "too_close_to_tell": 370}}, "HSE06+rVV10 against r²SCAN+rVV10": {"on_each_member's_sign": {"agree": 39, "disagree": 0, "too_close_to_tell": 1}, "on_each_pair's_order": {"agree": 481, "disagree": 21, "too_close_to_tell": 278}, "mean_difference": -0.091, "mean_absolute_difference_as_percent_of_the_mean_size": 19.7, "mean_absolute_difference_in_changes_between_members_as_percent_of_their_mean_size": 35.9}, "rev-vdW-DF2 against r²SCAN+rVV10": {"on_each_member's_sign": {"agree": 40, "disagree": 0}, "on_each_pair's_order": {"agree": 549, "disagree": 6, "too_close_to_tell": 225}, "mean_difference": -0.001, "mean_absolute_difference_as_percent_of_the_mean_size": 16.0, "mean_absolute_difference_in_changes_between_members_as_percent_of_their_mean_size": 32.4}, "RPBE against r²SCAN+rVV10": {"on_each_member's_sign": {"agree": 11, "disagree": 12, "too_close_to_tell": 17}, "on_each_pair's_order": {"agree": 399, "disagree": 25, "too_close_to_tell": 356}, "mean_difference": -0.46, "mean_absolute_difference_as_percent_of_the_mean_size": 88.7, "mean_absolute_difference_in_changes_between_members_as_percent_of_their_mean_size": 53.8}}}]}